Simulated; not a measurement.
{"formula": "Cs2CrH4F10", "space_group": "P2_1/c", "property": "Bader charges", "method": {"name": "r²SCAN+U (U = 1 eV on Cr), with Bader's analysis of the density", "program": "our DFT code", "known_error": "In our tests on over 100 crystals, our DFT code's and VASP's mean charges of an element differed by 0.01 e in the median, and by about 0.3 e at most, in perchlorates, where our DFT code's match a calculation with all the electrons."}, "notes": ["Sites are numbered by element in the order of the structure's list, and are given only where an element's atoms differ by 0.05 e or more.", "A Bader charge is not an oxidation state: in a salt it's usually smaller, and in an alloy it also counts how the atoms share the space.", "Our own script averages the atoms' charges, and gives any maximum of the density on a bond between two like atoms of a non-metal or metalloid to those atoms.", "The remaining notes are on the crystal's structure and ground state.", "In our tests on five chlorides and bromides, the gap in r²SCAN with a U was up to 1.5 eV too narrow. We have tested no fluoride, whose gap may be several eV too narrow.", "r²SCAN+U can choose the wrong magnetic order, or give one to a crystal that really has none."], "caution": "The crystal's structure or ground state is in some doubt; see the notes after the results.", "values": {"mean_charges_e": {"Cs": 0.96, "Cr": 2.33, "H": 0.75, "F": -0.72}, "charges_of_unlike_sites_e": {"F1": -0.67, "F2": -0.72, "F3": -0.66, "F4": -0.78, "F5": -0.79}, "mean_basin_volumes_Å3": {"Cs": 34.7, "Cr": 6.3, "H": 1.0, "F": 16.5}}, "structure": {"cell": {"a": 7.648, "b": 6.957, "c": 10.368, "beta": 115.69}, "sites": [["Cs", "4e", 0.3632, 0.2193, 0.8347], ["Cr", "2a", 0, 0, 0], ["H", "4e", 0.1755, 0.6, 1.0022], ["H", "4e", 0.2221, 0.6996, 0.7661], ["F", "4e", 0.02, 0.7446, 0.4454], ["F", "4e", 0.047, 0.5876, 0.6834], ["F", "4e", 0.2564, 0.0314, 0.0605], ["F", "4e", 0.2779, 0.5072, 0.0378], ["F", "4e", 0.3436, 0.7335, 0.3195]], "relaxed_in": "r²SCAN+U (U = 1 eV on Cr)", "starting_structure": "a calculated one from the Materials Project"}, "ground_state": {"method": "r²SCAN+U", "program": "our DFT code", "energy_above_hull_meV_per_atom": 0, "magnetic_order": "ferromagnetic", "kind_of_order_is_decided_in_this_method": false}, "notes_on_the_results": {"notes": ["The remaining notes are on the crystal's structure and ground state.", "The magnetic order is undecided, since the lowest states are too close to rank with confidence."]}, "run_times": {"this_property": ["Our DFT code, r²SCAN+U single point with Bader charges (34 atoms, 80 k-points, spin-polarised): 78 s on 16 vCPUs (AMD EPYC)."]}}